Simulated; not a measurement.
{"formula": "NaCrSi2O6", "space_group": "C2/c", "property": "relaxed structure and ground state", "method": {"name": "vdW-DF-cx", "program": "VASP 6.6.1", "in_general": "The crystal is relaxed with density functional theory in VASP, a plane-wave PAW code, using vdW-DF-cx, a nonlocal van der Waals functional, with spin. DFT starts from a learned potential's guess (PET-MAD or PET-OMat) where that lies near the starting structure, and from the starting structure too where the guess goes far. A few collinear magnetic orders are tried wherever a moment survives, and the relaxation keeps the starting symmetry unless such an order lowers it. All this is at 0 K, for perfectly ordered crystals, without zero-point energy, spin–orbit coupling or a Hubbard U. VASP gives the energies, forces and stresses, and our own optimiser moves the atoms and the cell, with the stress corrected for the finite cutoff.", "caveats": ["This functional's exchange is a GGA's, which makes a magnetic insulator's gap far too narrow, or closes it. In our test rev-vdW-DF2 gave NiCl₂ 1.0 eV, where HSE06 gave 4.2."]}, "notes": ["This functional's exchange is a GGA's, which makes a magnetic insulator's gap far too narrow, or closes it. In our test rev-vdW-DF2 gave NiCl₂ 1.0 eV, where HSE06 gave 4.2."], "caution": "Some of these results are doubtful; see the notes after them.", "values": {"volume_Å3_per_atom": 10.54, "density_g_per_cm3": 3.58, "formation_energy_eV_per_atom": -2.548, "band_gap_eV": 2.1, "least_direct_gap_eV": 2.1, "magnetic_order": "antiferromagnetic", "net_spin_moment_μB_per_formula_unit": 0.0, "largest_atomic_spin_moment_μB": 2.35}, "structure": {"cell": {"a": 9.616, "b": 8.705, "c": 5.27, "beta": 107.09}, "sites": [["Na", "4e", 0, 0.1975, 0.25], ["Cr", "4e", 0, 0.591, 0.25], ["Si", "8f", 0.208, 0.0929, 0.7707], ["O", "8f", 0.1129, 0.4194, 0.1358], ["O", "8f", 0.1401, 0.2615, 0.6946], ["O", "8f", 0.1457, 0.0134, 0.9994]], "relaxed_in": "vdW-DF-cx", "starting_structure": "a measured one from the Crystallography Open Database", "before_relaxation": {"space_group": "C2/c", "cell": {"a": 9.572, "b": 8.709, "c": 5.268, "beta": 107.5}, "sites": [["Na", "4e", 0, 0.2001, 0.25], ["Cr", "4e", 0, 0.5923, 0.25], ["Si", "8f", 0.2074, 0.0918, 0.7657], ["O", "8f", 0.1137, 0.4216, 0.1366], ["O", "8f", 0.1395, 0.2589, 0.6967], ["O", "8f", 0.1471, 0.0095, 0.9908]]}}, "measured": ["Measured at an unlisted temperature: a = 9.572 Å, b = 8.709 Å, c = 5.268 Å and β = 107.50° (Origlieri et al., American Mineralogist 88, 1025, 2003; COD 9003044). The relaxed volume is 0.7% larger. In the measured cell, the relaxed fractional coordinates put every atom within 0.07 Å of its measured place."], "notes_on_the_results": {"notes": ["Relaxed NaCrSi₂O₆: space group C2/c, 20 atoms in the primitive cell, 10.54 Å³ per atom, 3.58 g/cm³", "Neighbours: Na has 8 O at 2.38 to 2.71 Å. Cr has 6 O (2 at 1.94, 2 at 2.01 and 2 at 2.04 Å) [CrO₆ octahedron, angles 81 to 97°]. Si has 4 O (1 at 1.61, 2 at 1.65 and 1 at 1.66 Å) [SiO₄ tetrahedron, angles 106 to 116°]. O1 has 1 Si at 1.65 Å, 2 Cr at 2.01 and 2.04 Å and 1 Na at 2.38 Å. O2 has 1 Si at 1.61 Å, 1 Cr at 1.94 Å (Si–O–Cr 144°) and 1 Na at 2.40 Å. O3 has 2 Si at 1.65 and 1.66 Å (138° apart) and 2 Na at 2.45 and 2.71 Å. The shortest Na–Si distance is 3.02 Å, Cr–Cr 3.07 Å, Si–Si 3.09 Å, Cr–Si 3.18 Å and Na–Cr 3.21 Å.", "Formation energy: −2.548 eV per atom, from bcc Na (space group Im-3m), antiferromagnetic bcc Cr (space group Im-3m), Si (space group Fd-3m) and O₂ molecules.", "Magnetism: antiferromagnetic, with no net moment. Spins are opposed in all of the Cr–Cr pairs at 3.07 Å. The spins form alternating (001) layers, 2.5 Å apart. The moments within atomic spheres, whose radii are about 0.4 of each atom's shortest bond and so grow with it, are Cr ±2.35 μB.", "This is the lowest state found from 11 collinear starts. On the structure relaxed from parallel spins, rougher runs with fewer k-points give the states these energies in meV per Cr, by the share of Cr–Cr pairs that are opposed: half at 3.09 Å and all at 5.49 Å, −1.5; half at 3.09 Å and none at 5.49 Å, −1.5; all at 3.09 Å and half at 5.49 Å, −1.5; this order (all at 3.09 Å and all at 5.49 Å), −1.1; parallel, 0. With each relaxed and with the full k-points, this state lies 2.3 meV per Cr below parallel spins. The order that is lowest in the list has no final run to set against this one, so the pattern of the opposed spins is in doubt. The list leaves out further states, from −0.8 up.", "Band gap (vdW-DF-cx): 2.10 eV, direct, at a point near k = (0.05, 0, 0.43). Here k is in the reciprocal axes of the conventional cell."], "on_the_method": {"caveats": ["The order that is lowest in the list has no final run to set against this one, so the pattern of the opposed spins is in doubt."]}}, "run_times": {"this_calculation": ["VASP, vdW-DF-cx single point, 17 runs: from 33 s (20 atoms, 24 k-points, light settings) to 4.7 min (20 atoms, 30 k-points, spin-polarised, light settings) on 32 vCPUs, summing to 39 min.", "The learned potential PET-OMat, finite-difference Hessian to precondition DFT's relaxation, 2 runs (20 atoms): 9 to 11 s each on 4 vCPUs (Intel Xeon).", "VASP, vdW-DF-cx relaxation, 2 runs (20 atoms, 30 k-points, spin-polarised): 3.8 min (3 steps) and 5.9 min (5 steps) on 32 vCPUs (AMD EPYC).", "VASP, vdW-DF-cx single point with band energies (20 atoms, 96 k-points, bands at 209 k-points, spin-polarised): 7.9 min on 32 vCPUs (AMD EPYC).", "Together these used 30 vCPU-hours."]}}